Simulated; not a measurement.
{"formula": "Zn", "space_group": "P6_3/mmc", "property": "a first look at the phonon spectrum and its stability", "method": {"name": "harmonic phonons in a learned potential, starting from the crystal as relaxed in r²SCAN", "program": "the learned potential PET-MAD", "settings": {"potential": "PET-MAD"}, "run_in": "PET-MAD", "by_quantity": ["highest phonon at Γ without LO–TO splitting: PET-MAD, harmonic, on a structure that the potential relaxed and DFT didn't"], "in_general": "The potential, and not DFT, relaxes the crystal. Force constants come from moving each atom in a supercell. A potential has no electric fields or spins, so the LO–TO splitting is missing. In PET-MAD, 14 of 217 non-magnetic crystals known at room temperature have imaginary modes, and nine in ten of the stable ones' entropies lie within 8% of measured ones (CRC Handbook; Robie and Hemingway, 1995). The potential gives the forces, and no DFT is run. Our own scripts relax the crystal, and find the force constants and frequencies at the calculated wavevectors. phonopy interpolates, and the scripts sum over its modes.", "caveats": ["Dispersion: every mode's frequency in cm⁻¹ along three lines from Γ, in the reciprocal axes of the conventional cell, up to the wave that doubles the primitive cell. A point with * is interpolated. A mode with * that lies below the lowest calculated one may be the interpolation's own error."]}, "notes": ["Dispersion: every mode's frequency in cm⁻¹ along three lines from Γ, in the reciprocal axes of the conventional cell, up to the wave that doubles the primitive cell. A point with * is interpolated. A mode with * that lies below the lowest calculated one may be the interpolation's own error."], "caution": "Some of these results are doubtful; see the notes after them.", "structure": {"cell": {"a": 2.623, "c": 4.812}, "sites": [["Zn", "2c", "1/3", "2/3", 0.25]], "relaxed_in": "r²SCAN", "starting_structure": "a measured one from the Crystallography Open Database"}, "values": {"has_no_imaginary_phonon_by_a_learned_potential": false, "lowest_optical_phonon_at_Γ_(negative_if_imaginary)_by_a_learned_potential_in_cm⁻¹": 55, "highest_phonon_at_Γ_without_the_LO_shift_by_a_learned_potential_in_cm⁻¹": 113, "lowest_phonon_among_the_waves_that_double_the_cell_(negative_if_imaginary)_by_a_learned_potential_in_cm⁻¹": -29, "most_imaginary_phonon_(negative_or_0_if_there_is_none)_by_a_learned_potential_in_cm⁻¹": -31, "top_of_the_phonon_spectrum_by_a_learned_potential_in_cm⁻¹": 245, "mean_phonon_frequency_by_a_learned_potential_in_cm⁻¹": null, "ratio_of_the_lowest_phonon_gap's_upper_edge_to_its_lower_(1_if_there_is_no_gap)_by_a_learned_potential": null, "zero-point_energy_by_a_learned_potential_in_meV_per_atom": null, "vibrational_entropy_at_298_K_by_a_learned_potential_in_J/(K·mol_of_atoms)": null, "harmonic_heat_capacity_at_298_K_by_a_learned_potential_in_J/(K·mol_of_atoms)": null}, "notes_on_the_results": {"notes": ["Harmonic phonons in the learned potential PET-MAD, which learned r²SCAN, from moving each atom in a supercell at least 10 Å across. The potential itself relaxed the crystal, to 15.06 Å³ per atom (with c 10% longer than in r²SCAN), and every value here is for that structure, which DFT didn't relax.", "Structure as PET-MAD, and not DFT, relaxed it: {\"group\": \"P6_3/mmc\", \"cell\": {\"a\": 2.56, \"c\": 5.306}, \"sites\": [[\"Zn\", \"2c\", \"1/3\", \"2/3\", 0.25]]} Neighbours: Zn has 12 Zn (6 at 2.56 and 6 at 3.04 Å) [distorted anticuboctahedron].", "Stability: there are imaginary modes at 5 of the 14 wavevectors that were calculated. The lowest mode is 31i cm⁻¹ at q = (1/3, 1/6, 0). It moves the atoms mostly along c. So in this potential the crystal would distort at 0 K. A potential can invent such a mode, and only DFT can settle it. Here q is in the reciprocal axes of the conventional cell.", "At Γ the optical modes are at 55 (×2) and 113 cm⁻¹. The whole spectrum's top is 245 cm⁻¹.", "On the zone's boundary, where a wave doubles the cell, the lowest mode at each point is 29i cm⁻¹ at M, 27i cm⁻¹ at L and 38 cm⁻¹ at A.", "The following don't count as values, since they need every mode to be real. With every imaginary mode, which is 7.8% of all, taken as a real one of the same size, the sums over the zone give a mean frequency of 122 cm⁻¹, a zero-point energy of 22.6 meV per atom, and at 298 K an entropy of 45.3 and a heat capacity of 24.0 J/(K·mol of atoms).", "Along (ζ, 0, 0), ζ = 0: 0 (×3), 55 (×2), 113; ζ = 1/8*: 24, 62, 78, 98, 102, 105; ζ = 1/4*: 36, 72, 106, 114, 171, 177; ζ = 3/8*: 15, 53, 135, 140, 222, 227; ζ = 1/2: 29i, 56, 145, 148, 241, 245.", "Along (ζ, ζ, 0), ζ = 0: as above; ζ = 1/6: 39, 57, 108, 114, 191, 193; ζ = 1/4*: 28i, 38, 151, 156, 218, 221; ζ = 1/3: 16i (×2), 192 (×2), 198, 204; ζ = 5/12*: 37i, 45, 154, 163, 228, 232; ζ = 1/2: 29i, 56, 145, 148, 241, 245.", "Along (0, 0, ζ), ζ = 0: as above; ζ = 1/8*: 10 (×2), 16, 54 (×2), 109; ζ = 1/4*: 20 (×2), 32, 50 (×2), 100; ζ = 3/8*: 30 (×2), 45 (×2), 50, 86; ζ = 1/2: 38 (×4), 69 (×2)."], "on_the_method": {"caveats": ["Stability: there are imaginary modes at 5 of the 14 wavevectors that were calculated.", "The following don't count as values, since they need every mode to be real. With every imaginary mode, which is 7.8% of all, taken as a real one of the same size, the sums over the zone give a mean frequency of 122 cm⁻¹, a zero-point energy of 22.6 meV per atom, and at 298 K an entropy of 45.3 and a heat capacity of 24.0 J/(K·mol of atoms)."]}}, "run_times": {"this_calculation": ["The learned potential PET-MAD, relaxation, and finite-displacement phonons in a supercell (144 atoms, 12 displacements): 17 s on 4 vCPUs (AMD EPYC).", "phonopy, phonon spectrum and thermal properties from given force constants (2 atoms): 1 s on 4 vCPUs (Intel Xeon).", "phonopy, phonon dispersion from given force constants (2 atoms): 1 s on 4 vCPUs (Intel Xeon).", "Together these used 76 vCPU-seconds."]}}